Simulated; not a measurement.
{"formula": "YAu6Ga", "space_group": "C2/m", "property": "optical response and colour of a metal", "method": {"name": "r²SCAN", "program": "dft", "known_error": "In our tests on 21 metals, its reflectance near 633 nm missed the measured one by 4 percentage points in the median, but by 19 to 28 in copper, TiN and AuAl₂, and in an earlier test by 38 in VN."}, "notes": ["The spectrum is that of independent particles, without local fields or spin–orbit coupling. The free electrons' damping isn't calculated, but taken as 0.1 eV. The transitions between bands are smeared by 0.1 eV, and their lifetimes, which would smooth peaks and dips, are left out.", "A reflectance is a flat surface's at normal incidence, and the colour is that of its mirror reflection in daylight. They and ε are means over polarisations. The film is free-standing and has that mean ε, and the sunlight is AM1.5G. The sphere is far smaller than the wavelength, and a value for a range is a mean over photon energy.", "r²SCAN puts the filled d bands of Au too high, so any transitions from them begin too low, in a true metal by some tenths of an eV.", "The lowest plasmon is taken as the first energy at which ε₁ rises through zero with an ε₂ under 2, or under 5 if that zero is sharp. The strongest peak of energy loss can lie far higher. Over 8 eV ε₁ often grazes zero, so the plasmon can be many eV wide, and another zero could have counted. Its energy hasn't been tested against measurement."], "structure": {"cell": {"a": 9.372, "b": 4.36, "c": 7.831, "beta": 112.47}, "sites": [["Y", "2a", 0, 0, 0], ["Au", "4i", 0.2207, 0, 0.3784], ["Au", "4i", 0.2602, 0, 0.8654], ["Au", "4i", 0.4798, 0, 0.2692], ["Ga", "2c", 0, 0, 0.5]], "relaxed_in": "r²SCAN", "starting_structure": "a calculated one from the Alexandria database"}, "values": {"unscreened_plasma_energy_of_free_electrons_eV": 4.88, "least_unscreened_plasma_energy_over_polarisations_eV": 3.9, "polarisation_of_plasmon_and_onset": "in the direction in which the crystal conducts best", "lowest_plasmon_eV": 11.58, "interband_onset_eV": null, "reflectance_percent": {"450 nm": 57, "550 nm": 65, "633 nm": 70, "650 nm": 70}, "permittivity_at_633_nm": {"ε1": -14, "ε2": 20}, "interband_ε2": {"0.5 eV": 55, "0.75 eV": 58, "1 eV": 54, "1.25 eV": 48, "1.5 eV": 34, "2 eV": 18, "3 eV": 8.7, "5 eV": 6.2}, "plasmonic_quality_−ε1/ε2_at_633_nm": 0.7, "colour_CIELAB": {"L*": 85, "a*": 0, "b*": 8, "C*": 8}, "sunlight_absorbed_by_an_opaque_piece_percent": 32, "daylight_through_a_10_nm_film_percent": 25, "width_of_hyperbolic_range_eV": 0.0, "absorption_of_a_small_sphere_in_water_um2_per_um3": {"400 to 700 nm": 20, "700 to 1350 nm": 3.2}, "mean_interband_ε2_from_800_to_2500_nm": 51}, "ground_state": {"method": "r²SCAN", "program": "dft", "energy_above_hull_meV_per_atom": 54, "magnetic_order": "none"}, "notes_on_the_results": {"notes": ["The free electrons' plasma energy is 4.88 eV (5.4 along b, 5.2 at 33° from a and 3.9 at 55° from c). The plasmon is given for light polarised in the direction in which the crystal conducts best. With the transitions between bands, the lowest plasmon lies at 11.58 eV, where that polarisation's ε₁ rises through zero and ε₂, with the free electrons' part, is 1.8.", "For light polarised in the direction in which the crystal conducts best, the ε₂ of the transitions between bands is already over 1 at 0.3 eV, the lowest energy that is looked at, so no onset is given. A clear window, in which it stays under 1 just above the plasmon, is looked for only where the plasmon lies under 5 eV.", "At 633 nm, depending on the polarisation, the reflectance runs from 66 to 72%, a contrast of 6 points.", "The absorption of a small sphere of it in water has no strong, clear peak between 0.5 and 5 eV, but rises to 71 μm² per μm³ by 5 eV. The sphere's plasmon needs ε₁ near −3.5 and a small ε₂.", "From 0.51 eV to 1.25 eV, ε₁ is negative for one polarisation and positive for another, and that is the widest of several such stretches. But to count as hyperbolic it has to be larger in size than ε₂ in both, and no such range is 0.05 eV wide. Within that stretch it comes nearest at 0.85 eV, where ε is −29 + 67i at 22° from c and 21 + 49i at 45° from a."]}, "run_times": {"this_property": ["r²SCAN single point with independent-particle optics (8 atoms, 400 k-points, 200-point k-mesh for the optics, 119 bands, k·p interpolation between the k-points): 2.2 min on 4 vCPUs (AMD EPYC)."]}}